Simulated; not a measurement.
{"fragment": "CCHCCHCH(C)O", "formula": "C6H3O", "face": "Ru(10-15)", "about": "Part of a network of reactions for the thermal atomic layer deposition of Ru on itself. The slab was cut from the crystal at rev-vdW-DF2's lattice (a = 2.711, c = 4.276 Å), and is 7.2 Å thick, with its lowest 50% of atoms held. It has narrow (0001) terraces, between steps of both close-packed sorts. In rev-vdW-DF2's tests of this slab with Cl, CO and an adatom, a finer k-mesh than the energies' moved an energy of adsorption by up to 0.01 eV (0.6%), a wider cell (where the site was the same) by 0.01 eV (0.6%), and more held layers by 0.13 eV (7.0%), where the percentages are of those energies' mean size.", "method": "Plane-wave PAW DFT. rev-vdW-DF2 made the structures and vibrations, from starts that learned potentials proposed, and r²SCAN+rVV10, optB88-vdW and RPBE are single points on those structures. optB88-vdW is close kin to rev-vdW-DF2, so their agreement shows little, and RPBE has no dispersion, so it binds large fragments too weakly. A star marks what is adsorbed. Each fragment is alone in its cell on a clean face, where a film that grows is crowded and rough. Energies are electronic, with no zero-point energy unless they say so. The slab is Ru80, with its lowest 40 atoms held, in a cell of 1.35 nm² by 22.5 Å, with a dipole correction. Its k-mesh is 2×2 shifted for structures and 3×3 for energies, which are extrapolated from a Gaussian smearing of 0.2 eV. Each energy had a search for lower electronic states. rev-vdW-DF2's also tested for a magnet, and the other methods have spin only where it found one. Free molecules and solids were relaxed in rev-vdW-DF2 too, in cells and meshes of their own, and each method has one cutoff for them and the slab. Atoms count as bonded within 1.22 times the sum of their covalent radii plus 0.1 Å, and hollows of different stacking aren't told apart. Wavenumbers are with the slab held still, so by the reduced mass the stretch of a bond to one of its atoms is too low, by up to about half where that atom is much the lighter.", "search": "The learned potential PET-MAD relaxed 112 starts, which were made by docking it at random sites. It then tried 96 changes to the lowest. Another learned potential relaxed 144 more starts. DFT relaxed 5 of the proposed structures.", "known_errors": ["Against 9 binding energies of H, O and small molecules on Ru, Rh and Ir, derived from measurements, the mean absolute error was 0.33 eV (29% of the mean size) in rev-vdW-DF2, 0.49 (43%) in r²SCAN+rVV10, 0.33 (29%) in optB88-vdW and 0.29 (25%) in RPBE. In rev-vdW-DF2, all of them were too strong. RPBE's error is mostly that of NH₃ and two alkanes, which it binds too weakly or not at all. In rev-vdW-DF2, 7 differences between them of over 0.2 eV (0.61 on average) were 25% off, and 100% had the right sign. So rev-vdW-DF2 missed our pass mark (0.2 eV and 25%, with differences under 50% off and 85% right in sign). Trends between faces are barely tested. No measured case had a halogen, a precursor or a large ligand, or was on Mo or a compound.", "A random 75 early fragments were searched again, about three times as hard and from another seed. In rev-vdW-DF2 that found a state over 0.1 eV lower (3% of a mean formation energy) in 6 of them, by at most 0.8 eV. The larger ones among them had had about 50 to 65 starts on PET-MAD, where later ones have 112."], "first_starts_that_became_something_else_on_PET-MAD": {"CCHCCHC(C)O* + H*": 11, "CCHCCHCHCO*": 4, "CCHCCHCCHO*": 3, "CCHCHCCHCO*": 3, "others": 9}, "formation_energy_eV": {"reaction": "6 CH4(g) + H2O(g) → CCHCCHCH(C)O* + 11.5 H2(g)", "rev-vdW-DF2": 5.91, "r²SCAN+rVV10": 6.61, "optB88-vdW": 6.07, "RPBE": 8.62, "range": "2.71 eV, 40% of their mean size (0.70 eV without RPBE)", "signs": "agree"}, "in_rev-vdW-DF2": {"bonded": "C to 3 Ru (×2); C to 1 Ru (×2); C to 2 Ru; O to 2 Ru", "bonds_to_the_slab_Å": {"C1–Ru(s)": [2.0, 2.0, 2.08], "C2–Ru(s)": [2.24], "C4–Ru(s)": [2.06, 2.46], "C5–Ru(s)": [2.25], "C9–Ru(s)": [2.01, 2.02, 2.04], "O10–Ru(s)": [2.01, 2.13]}, "own_bonds_Å": {"C1–C2": 1.44, "C2–C4": 1.43, "C4–C5": 1.46, "C5–C7": 1.53, "C7–C9": 1.52, "C7–O10": 1.47}, "bader_charge_e": -1.85, "bader_charges_e": {"C1": -0.52, "C2": -0.1, "C4": -0.21, "C5": -0.15, "C7": 0.44, "C9": -0.5, "O10": -0.94}, "work_function_eV": {"clean": 4.87, "with_it": 4.73}, "d_band_centre_of_the_bonded_atoms_when_clean_eV": -1.46, "largest_move_of_a_slab_atom_Å": 0.2, "wavenumbers_cm-1": "200 258 268 299 365 399 424 440 460 487 501 534 591 635 671 820 829 888 923 1034 1055 1114 1131 1171 1218 1262 1311 2885 2954 2985", "poses_and_their_eV_above_it_on_the_structures_mesh": [["C to 3 Ru (×2); C to 1 Ru (×2); C to 2 Ru; O to 2 Ru", 0.0], ["C to 4 Ru; C to 1 Ru (×2); C to 2 Ru; C to 3 Ru; O to 2 Ru", 0.17], ["C to 3 Ru (×3); C to 1 Ru (×2); O to 2 Ru", 0.22], ["C to 3 Ru (×2); C to 1 Ru (×2); O to 2 Ru", 0.3], ["C to 3 Ru (×2); C to 1 Ru (×2); C to 2 Ru; O to 1 Ru", 0.44]], "structure_Å": "C1 0.00 0.00 0.81; C2 1.25 0.49 1.32; H3 1.83 -0.08 2.07; C4 1.73 1.75 0.84; C5 2.84 2.48 1.43; H6 3.21 2.11 2.40; C7 2.56 3.98 1.41; H8 2.01 4.37 2.29; C9 1.84 4.25 0.10; O10 3.90 4.57 1.41; Ru(s) 1.22 0.07 -0.88; Ru(s) -1.28 1.25 -0.08; Ru(s) -0.85 -1.59 -0.06; Ru(s) 0.84 2.71 -0.75; Ru(s) 4.60 3.02 0.13; Ru(s) 2.95 4.34 -1.60; Ru(s) 0.54 5.49 -0.80; Ru(s) 4.31 5.99 0.05"}, "run_times": ["a search for a fragment's poses with the learned potential PET-MAD (90 atoms): 1,071 s on 16 vCPUs (Intel Xeon).", "relaxations with a learned potential, and not DFT (90 atoms): 29 s on one shared H100.", "rev-vdW-DF2 relaxation of a slab, 6 runs (80 to 90 atoms): 45 to 446 s each on 16 vCPUs (AMD EPYC, Intel Xeon).", "rev-vdW-DF2 single point on a slab, with a search for lower electronic states, 3 runs (80 to 90 atoms): 29 to 580 s each on 16 vCPUs (AMD EPYC, Intel Xeon).", "r²SCAN+rVV10 single point on a slab, with a search for lower electronic states, 2 runs (80 to 90 atoms): 156 to 440 s each on 16 vCPUs (AMD EPYC, Intel Xeon).", "optB88-vdW single point on a slab, with a search for lower electronic states, 2 runs (80 to 90 atoms): 54 to 234 s each on 16 vCPUs (AMD EPYC, Intel Xeon).", "RPBE single point on a slab, with a search for lower electronic states, 2 runs (80 to 90 atoms): 37 to 54 s each on 16 vCPUs (AMD EPYC).", "rev-vdW-DF2 force constants of an adsorbate by finite differences in the DFT code, 2 runs (90 atoms): 644 to 700 s each on 16 vCPUs (AMD EPYC)."]}